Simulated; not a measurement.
{"property": "adsorption energy", "adsorbate": "EtCOOH", "adsorbate_name": "propionic acid", "adsorbate_formula": "C3H6O2", "surface": "bare β-Mo₂N(001)", "series": ["Adsorption of the carboxylic acids, RCOOH, on bare β-Mo₂N(001), changing the group R", "Adsorption of ethyl compounds, EtX, on bare β-Mo₂N(001), changing the head group X", "Adsorption of EtCOOH on the bare (100) faces of cubic nitrides and carbides, changing the compound"], "definition": "The energy of the slab with one adsorbate, less those of the relaxed clean slab and the free adsorbate, so that a negative one means binding. It has no zero-point, thermal or spin–orbit term.", "method": "Plane-wave PAW DFT in our DFT code, with a dipole correction and Gaussian smearing of 0.2 eV, extrapolated to none. r²SCAN+rVV10 relaxed the slabs at a cutoff of 570 eV with a shifted 2×2 mesh, and their energies are single points with a Γ-centred 3×3 mesh. rev-vdW-DF2 and vdW-DF2 each relaxed the lowest structure and its references again, with no search of its own (so a looser form may be lower in it) and with the slab scaled to its own lattice, at 510 eV (570 for vdW-DF2). VASP 6.6.1 repeated the main single points at 600 eV, from two starts of the spins and with a free moment. Its slabs had real-space projectors, and each of their starts began with a rough run in RPBE. In at least one of VASP's single points the second start didn't finish, so the first was taken. The free adsorbate is in a box, at Γ with 0.01 eV of smearing, relaxed from a conformer that the learned potential OrbMol chose. Our DFT code's cutoffs are the middle of a smooth edge, and its single points have its search for lower electronic states. The slab's runs have no spin, though r²SCAN+rVV10 would lower the clean one's free energy at this smearing by 0.04 eV by making it magnetic, which is probably an artefact.", "slab": "The slab was cut from the bulk crystal, with 4 atomic layers. The lowest 2 are held at the bulk's places. The best arrangements from annealing with the learned potential PET-MAD-S were at most 0.01 eV lower in DFT. Its cell has 64 Mo and 32 N, and one adsorbate on one side, which is 0.69 per nm².", "search": "The learned potential PET-MAD with D3 and another learned potential proposed poses from 240 starts and 48 further moves. DFT took a few steps in 10 trials, and went on to relax 4. The search was for the whole molecule, and didn't look for its reactions, whose products may lie much lower. Starts were put in contact, so a barrier may lie between the gas and a structure here.", "known_errors": "Against 5 measured energies of small molecules on RuO₂, IrO₂ and TiN, r²SCAN+rVV10 failed our check. It missed them by 0.47 eV on average (41% of their mean), mostly binding too strongly. The other methods' errors in the energies were 31% in rev-vdW-DF2, 17% in vdW-DF2 and 36% in RPBE. Against the RPA on its own structures, on Cu, Ru, Mo and TiN, r²SCAN+rVV10 bound molecules more strongly by 0.42 eV on average (44%, in 38 cases), and atoms and radicals by 0.45 eV (12%, in 17). rev-vdW-DF2 did so by 21% and 13%. In 70 random cases, two searches that were at least as thorough as this one differed by over 0.05 eV in five (by up to 1.2 eV, or about 50%), and in a sixth only one of them found a minimum with the molecule whole. So a lower structure is missed in a few per cent or more. In 25 cases, 1.3 to 2 times the area moved the energy by 0.02 eV on average (1%), and 0.19 at most. On ten metallic faces two more held layers moved CO's and O's energies by 0.06 eV on average (2%), and by 0.13 at most.", "notes": ["The energies here count from a higher, metastable form."], "adsorption_energy_eV": {"r²SCAN+rVV10": -1.96, "rev-vdW-DF2": -1.7, "vdW-DF2": null, "r²SCAN+rVV10 in VASP": -1.98}, "why_null": {"vdW-DF2": "It didn't keep this form in that functional. It is split into C3H5O (bonded to the surface's Mo) and OH (bonded to the surface's Mo). Within the adsorbate 1 C–O bond opened."}, "agreement": "The 2 functionals agree on the sign. They span 0.26 eV, or 13% of r²SCAN+rVV10's value.", "log10_of_the_desorption_rate_per_s": {"about": "Only an estimate, which takes the binding energy for the barrier. Its prefactor of 1e16 per second is assumed, and could be off by two or three powers of ten. Each 0.1 eV of error in the energy is about another, and r²SCAN+rVV10 mostly binds too strongly, so the true rate is probably higher, and may lie outside the range. A reaction may come first.", "150 °C": {"r²SCAN+rVV10": -7, "range_over_the_functionals": [-7, -4]}, "300 °C": {"r²SCAN+rVV10": -1, "range_over_the_functionals": [-1, 1]}}, "in_r²SCAN+rVV10": {"geometry": {"about": "A bond here is a distance within 0.4 Å of the sum of two covalent radii, or 0.3 Å with H.", "binding": "2 of its O are each bonded to 1 Mo of the surface; 1 of its C is bonded to 1 Mo of the surface.", "bonds_to_the_surface": {"adsorbate O (which had bonds to 1 C) to surface Mo (which had 3 N among its neighbours)": {"ang": [2.02], "bond_index_ICOBI": [0.59]}, "adsorbate C (which had bonds to 1 C and 2 O) to surface Mo (which had 2 N among its neighbours)": {"ang": [2.24], "bond_index_ICOBI": [0.6]}, "adsorbate O (which had bonds to 1 C and 1 H) to surface Mo (which had 3 N among its neighbours)": {"ang": [2.18], "bond_index_ICOBI": [0.35]}}, "height_of_its_lowest_O_over_the_outermost_Mo_and_N_ang": 1.72, "its_most_changed_bonds_free_and_adsorbed_ang": {"C–O": [[1.356, 1.549], [1.204, 1.373]], "C–C": [[1.502, 1.519], [1.517, 1.522]], "C–H": [[1.089, 1.1], [1.094, 1.1], [1.089, 1.091], [1.094, 1.093]]}, "largest_move_in_the_slab_but_for_H_ang": {"N": 0.18}, "shortest_distance_to_its_periodic_images_ang": 7.56}, "parts_of_the_energy_eV": {"straining_the_slab": 0.32, "straining_the_adsorbate": 3.52, "joining_the_two_in_those_shapes": -5.8}, "rVV10's_term_within_the_whole_eV": -0.49, "bader_charges_e": {"net_on_the_adsorbate's_atoms": -1.01, "at_its_closest_bonds_before_and_after": {"adsorbate O (which had bonds to 1 C)": [-1.23, -1.18], "adsorbate C (which had bonds to 1 C and 2 O)": [1.63, 0.66], "surface Mo (which had 2 N among its neighbours)": [0.62, 0.86], "adsorbate O (which had bonds to 1 C and 1 H)": [-1.15, -1.1]}}, "dipole_of_the_free_adsorbate_debye": 1.65, "work_function_clean_and_covered_eV": [3.79, 3.72], "d_band_centre_of_the_clean_site_from_the_fermi_level_eV": {"Mo": -0.35}, "other_relaxed_structures": [{"binding": "1 of its O is bonded to 2 Mo of the surface; 1 of its O is bonded to 1 Mo of the surface; 1 of its C is bonded to 1 Mo of the surface.", "closest_bonds": ["adsorbate O (which had bonds to 1 C) to surface Mo (which had 2 N among its neighbours), 2.18 Å", "adsorbate O (which had bonds to 1 C and 1 H) to surface Mo (which had 2 N among its neighbours), 2.19 Å"], "energy_from_the_same_zero_eV": -1.96}, {"binding": "1 of its C is bonded to 1 Mo of the surface; 1 of its O is bonded to 2 Mo of the surface; 1 of its O is bonded to 1 Mo of the surface.", "closest_bonds": ["adsorbate C (which had bonds to 1 C and 2 O) to surface Mo (which had 3 N among its neighbours), 2.27 Å", "adsorbate O (which had bonds to 1 C) to surface Mo (which had 3 N among its neighbours), 2.18 Å"], "energy_from_the_same_zero_eV": -1.95}, {"binding": "1 of its O is bonded to 1 Mo of the surface. It donates 1 hydrogen bond.", "closest_bonds": ["adsorbate O (which had bonds to 1 C) to surface Mo (which had 3 N among its neighbours), 2.16 Å"], "energy_from_the_same_zero_eV": -1.39}], "structure": {"about": "In Å, from the slab's nearest atom, with z along the outward normal.", "cell_ang": [[12.014, 0.0, 0.0], [0.0, 12.014, 0.0], [0.0, 0.0, 27.0]], "adsorbate": ["C 1.59 2.45 3.19", "C 0.09 2.68 3.11", "C -0.54 2.15 1.84", "O -0.51 0.78 1.79", "O -2.03 2.53 1.96", "H 1.99 2.74 4.16", "H 1.84 1.40 3.02", "H 2.11 3.05 2.43", "H -0.39 2.17 3.96", "H -0.14 3.75 3.19", "H -2.44 1.82 2.47"], "nearest_atoms_of_the_slab": ["Mo 0.00 0.00 0.00", "Mo -2.83 2.93 -0.04", "Mo 0.08 2.93 -0.17", "Mo 3.17 3.01 -0.08", "N -1.38 4.52 0.12", "N 1.65 1.46 0.05", "N -1.42 -1.57 0.22", "N -4.40 1.46 0.21", "Mo -2.93 -0.07 -0.20", "N 4.65 4.50 0.24", "Mo 3.11 -0.01 -0.18", "Mo -1.37 1.48 -1.84"]}}, "as_the_other_functionals_relaxed_it": {"rev-vdW-DF2": {"lattice_longer_by_percent": 0.3, "bond_from_its_O_to_Mo_ang": 2.03}}, "orbital_levels_from_the_vacuum_eV": {"about": "An empty level within 1.2 eV of the vacuum is left out.", "r²SCAN+rVV10": {"free_adsorbate": {"highest_filled": -6.78}}}, "runs_below": "They are those on the slab with its adsorbate, and any that ran out of memory. The references' had like inputs, and are left out with their warnings. The first steps were stopped after six on purpose, which our DFT code can call a failure.", "run_times": ["relaxations with a learned potential, and not DFT (107 atoms): 24 s on one shared H100.", "search for poses with the learned potential PET-MAD-S 1.6.0 and D3 (107 atoms): 1,519 s on 16 vCPUs (AMD EPYC).", "r²SCAN+rVV10 first steps from several poses in our DFT code, 3 runs (107 atoms): 1,136 to 3,985 s each on 8 vCPUs (AMD EPYC, Intel Xeon).", "r²SCAN+rVV10 relaxation in our DFT code, 4 runs (107 atoms): 485 to 1,100 s each on 8 vCPUs (AMD EPYC, Intel Xeon).", "r²SCAN+rVV10 single point in our DFT code, 5 runs (107 atoms): 260 to 887 s each on 16 vCPUs (AMD EPYC, Intel Xeon).", "rev-vdW-DF2 relaxation in our DFT code (107 atoms): 326 s on 8 vCPUs (AMD EPYC).", "rev-vdW-DF2 single point in our DFT code (107 atoms): 91 s on 16 vCPUs (AMD EPYC).", "vdW-DF2 relaxation in our DFT code (107 atoms): 1,218 s on 8 vCPUs (AMD EPYC).", "vdW-DF2 single point in our DFT code (107 atoms): 155 s on 16 vCPUs (AMD EPYC)."]}